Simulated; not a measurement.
{"formula": "Rb2TaOCl5", "space_group": "I4mm", "property": "refractive index and optical absorption", "method": {"name": "r²SCAN+rVV10 by independent particles, moved to HSE06's gap, without excitons, local fields, phonons or spin–orbit coupling", "program": "dft", "known_error": "In our tests on 54 crystals with direct gaps over 1.2 eV, it missed the refractive index measured below the gap by 3% on average, while Abbe numbers were about a quarter too high, and absorption near the edge was often only half the measured."}, "notes": ["The onsets share the error of HSE06's gap. In our tests on 25 oxides of early transition metals to which it gave 2 to 4 eV, HSE06 missed the measured gap, mostly an edge of absorption, by 0.4 eV on average, and was usually too wide.", "The remaining notes are on the crystal's structure and ground state.", "The gap of a halide in r²SCAN+rVV10 is typically 25 to 35% too narrow, by our tests."], "values": {"refractive_index_at_long_wavelengths": 1.78, "electronic_permittivity": 3.17, "refractive_index_at_589_nm": 1.82, "refractive_index_at_589_nm_by_polarisation": {"across c": 1.83, "along c": 1.8}, "birefringence_at_long_wavelengths": 0.02, "birefringence_at_589_nm": 0.032, "abbe_number": 29, "onset_of_direct_absorption_at_1_per_μm_eV": 4.35, "onset_above_band_gap_eV": 0.44, "onset_of_direct_absorption_at_10_per_μm_eV": 4.78, "direct_absorption_at_589_nm_per_μm": 0, "efficiency_of_an_ideal_solar_cell_0.5_μm_thick_by_direct_absorption_percent": 0.0}, "structure": {"cell": {"a": 6.842, "c": 10.134}, "sites": [["Rb", "4b", 0, 0.5, 0], ["Ta", "2a", 0, 0, 0.2287], ["O", "2a", 0, 0, 0.0568], ["Cl", "2a", 0, 0, 0.4873], ["Cl", "8c", 0.247, 0.247, 0.252]], "relaxed_in": "r²SCAN+rVV10", "starting_structure": "a calculated one from the Alexandria database"}, "ground_state": {"method": "r²SCAN+rVV10", "program": "dft", "energy_above_hull_meV_per_atom": 23, "magnetic_order": "none"}, "notes_on_the_results": {"notes": ["Every transition is moved up by 0.95 eV, which makes the least direct gap 3.93 eV, as in HSE06. That is also its band gap, to within 0.02 eV.", "The transition across r²SCAN+rVV10's least direct gap, at Γ, is weak: its Kane energy 2|p|²/m is 0.02 eV, as a mean over polarisations (0.03 across c and 0.00 along c). That is summed over the 2 transitions within about 0.03 eV of the lowest. The first transition at that point whose mean Kane energy is 1 eV or more lies 0.84 eV higher.", "Direct absorption that is under 1 per μm, but can still matter in a thick piece, begins at the least direct gap of 3.93 eV.", "Some polarisation reaches 1 per μm at 4.31 eV, and at 5.52 eV all of them do, a spread of 1.20 eV. By axis, it is first reached at 4.31 eV across c and 5.52 eV along c.", "Up to 11 eV, the mean ε₂, smoothed by 0.1 eV, has 5 peaks, of which the lowest in energy and the most prominent are 2.7 at 5.0 eV, 1.8 at 5.9 eV, 4.1 at 6.8 eV and 3.8 at 8.8 eV."]}, "run_times": {"this_property": ["HSE06 single point with band energies (9 atoms, 75 k-points, bands at 4 k-points): 32 s on 16 vCPUs (Intel Xeon).", "r²SCAN+rVV10 single point with independent-particle optics (9 atoms, 75 k-points, 85 bands, k·p interpolation between the k-points): 42 s on 4 vCPUs (Intel Xeon).", "r²SCAN+rVV10 single point with independent-particle optics (9 atoms, 75 k-points, 1 k-point for the optics, 25 empty bands): 29 s on 4 vCPUs (Intel Xeon).", "Together these used 13 vCPU-minutes."]}}